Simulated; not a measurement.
{"formula": "BaCa2WN4", "space_group": "Pmn2_1", "property": "electric field gradients and quadrupole couplings", "method": {"name": "r²SCAN", "program": "dft", "known_error": "In our tests on 74 crystals, 83 quadrupole couplings of various elements lay typically 10% from the measured ones, and within 25% four times in five, though small ones can be far off."}, "notes": ["The gradients are for atoms at rest. Vzz is the tensor's principal value of largest size. A coupling is the size of eQVzz/h, for the isotope's tabulated quadrupole moment Q (Stone, IAEA, INDC(NDS)-0833, 2021). A site's number counts its element's sites in the structure's order.", "Spin–orbit coupling is left out, which can move the gradients at and beside W. In our tests it moved some heavy elements' by next to nothing, and Bi's in Bi₂Se₃ by over half.", "We haven't compared a gradient at W with measurement, so the known error doesn't cover it.", "The remaining notes are on the crystal's structure and ground state.", "The gap in r²SCAN is typically 20 to 30% too narrow, by our tests."], "values": {"sites": {"Ba": {"Vzz_1e21_V_per_m2": 7.42, "asymmetry": 0.6, "isotope": "137Ba", "quadrupole_coupling_size_MHz": 42.3, "highest_NQR_line_MHz": 22.4}, "Ca": {"Vzz_1e21_V_per_m2": 1.84, "asymmetry": 0.61, "isotope": "43Ca", "quadrupole_coupling_size_MHz": 1.81, "highest_NQR_line_MHz": 0.373}, "W": {"Vzz_1e21_V_per_m2": 11.4, "asymmetry": 0.14}, "N1": {"Vzz_1e21_V_per_m2": -1.2, "asymmetry": 0.67, "Vzz_axis": "at 14° to its shortest bond (to W)", "isotope": "14N", "quadrupole_coupling_size_MHz": 0.592, "highest_NQR_line_MHz": 0.542}, "N2": {"Vzz_1e21_V_per_m2": 1.27, "asymmetry": 0.37, "Vzz_axis": "at 84° to its shortest bond (to W)", "isotope": "14N", "quadrupole_coupling_size_MHz": 0.63, "highest_NQR_line_MHz": 0.531}, "N3": {"Vzz_1e21_V_per_m2": -1.18, "asymmetry": 0.59, "Vzz_axis": "towards a neighbouring W", "isotope": "14N", "quadrupole_coupling_size_MHz": 0.584, "highest_NQR_line_MHz": 0.524}}}, "structure": {"cell": {"a": 7.958, "b": 6.322, "c": 5.859}, "sites": [["Ba", "2a", 0, 0.1558, 0], ["Ca", "4b", 0.2452, 0.3281, 0.4891], ["W", "2a", 0, 0.8058, 0.4744], ["N", "2a", 0, 0.102, 0.5149], ["N", "2a", 0, 0.766, 0.1588], ["N", "4b", 0.195, 0.6808, 0.5943]], "relaxed_in": "r²SCAN", "starting_structure": "a calculated one from the Alexandria database"}, "ground_state": {"method": "r²SCAN", "program": "dft", "energy_above_hull_meV_per_atom": 44, "magnetic_order": "none"}, "notes_on_the_results": {"notes": ["By Löwdin's projections, N1's p orbital along the axis of Vzz holds 1.41 electrons, and the two across it 1.42 each on average; N2's p orbital along the axis of Vzz holds 1.39 electrons, and the two across it 1.41 each on average; N3's p orbital along the axis of Vzz holds 1.40 electrons, and the two across it 1.43 each on average. These counts move charge from anions to cations, so they compare only between sites with like neighbours, and to about 0.03 electron. In our tests an imbalance of under 0.2 electron followed the gradient poorly.", "The remaining notes are on the crystal's structure and ground state.", "The crystal lies 44 meV per atom above another structure of this formula, one from the Materials Project in space group Pbca."]}, "run_times": {"this_property": ["r²SCAN single point with electric field gradients (16 atoms, 144 k-points): 27 s on 4 vCPUs (AMD EPYC).", "r²SCAN single point (16 atoms, 144 k-points): 39 s on 4 vCPUs (AMD EPYC).", "Together these used 4.4 vCPU-minutes."]}}